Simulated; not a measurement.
{"property": "migration barrier of a dopant or an impurity", "host": "Si2N2O", "host_structure": "orthorhombic", "guest": "Be", "defect": "interstitial Be", "charge": 2, "unpaired_electrons": 0, "choice_of_charge": "Only this charge was tried. It needn't be the stable one at a given Fermi level.", "definition": "The highest point of the lowest path that was found on which the guest can travel without end in at least one direction, counted from the defect's lowest form (a form is a relaxed local minimum), at a fixed charge and spin. As for diffusion in equilibrium, the path needn't pass through that form, though a guest that starts there has to get out of it first. The guest may take a host atom's site while that atom stays beside it (within 3.3 Å for the lowest form, unless the path has a lower one, and about 4.7 Å on the way, or 0.3 Å more in the larger cell). It leaves out the energy to form the defect, and any trapping at others.", "method": "Plane-wave PAW DFT in our DFT code, on the host's r²SCAN lattice, with the supercell fixed and all atoms free. Forms were relaxed from many starts and joined by climbing-image elastic bands, in r²SCAN at 420 eV, in 80 sites with one mean-value k-point. The search then went on from its low forms and hops in 240 sites with the Γ point. In all it took 124 relaxations and 75 bands in r²SCAN. r²SCAN's barrier is from single points on the deciding structures, at 520 eV with one mean-value k-point. HSE06's adds to each of those the change from r²SCAN to HSE06 in the 80-site cell, where both relaxed the forms and the bands. HSE06 had no search of its own. The barrier has no spin polarisation. Single points at 420 eV, with the searches' k-points, then tested the lowest form and the highest saddle against r²SCAN's triplet and, if that lay under 2.5 eV above, against a start with opposite spins. Warnings about magnetism can come from those. A charged cell has a uniform background, and no correction, which would nearly cancel in a barrier. There is no zero-point, thermal, spin–orbit or added dispersion term.", "known_errors": "Against measured barriers of interstitials, r²SCAN missed 13 in covalent semiconductors, mostly silicon, by 0.11 eV on average (at worst 0.75 too low); 5 of H, Li and He in TiO₂, SnO₂ and In₂O₃ by 0.42 eV on average (at worst 1.15 too low); and 10 loosely measured ones, most in nitrides, by 0.43 eV on average (at worst 1.15 too low). HSE06 did about as well. None was of a halogen or in HfO₂, ZrO₂ or Al₂O₃, and a measured barrier can include trapping or be along a harder direction. The search can miss a lower form or path. A second one, with other random starts and twice the effort, moved 3 of 97 barriers by over 0.1 eV. VASP, on the same structures, came within 0.02 eV of 18 r²SCAN barriers of closed-shell defects in hosts with a gap, on average, and 0.11 at worst.", "migration_barrier_eV": {"r2SCAN": 0.96, "HSE06": 1.13}, "r2SCAN_barrier_is_for_travel": "along [0 0 1]", "directions": {"about": "These are r²SCAN's as relaxed, and those by extent count from form A. Directions and planes are in the conventional cell, and stand for their equivalents, which together may span more dimensions than one path does. All but the lowest had a lighter search, and so are upper bounds.", "r2SCAN_barriers_by_extent_of_travel_eV": {"along [0 0 1]": 0.96, "within the (1 0 0) plane": 2.04, "in all three dimensions": 3.92}}, "path": {"about": "Structures and energies here are r²SCAN's as relaxed, before the final single points, and energies count from form A. A letter stands for all of a form's copies by symmetry, and a hop may be taken either way. Up to five of the lowest forms are listed, with those on the path. Other atoms than those named may lie well off their sites.", "forms": {"A": {"r2SCAN_energy_eV": 0.0, "is": "Be between the sites. Nearest to the guest are 2 O at 1.64 to 1.67 Å and 2 N at 1.83 Å."}, "B": {"r2SCAN_energy_eV": 0.2, "is": "Be between the sites. Nearest to the guest are 2 O at 1.74 to 1.76 Å and 2 N at 1.85 Å."}, "C": {"r2SCAN_energy_eV": 0.39, "is": "Be between the sites. Nearest to the guest are 2 O at 1.62 to 1.67 Å and 1 N at 1.79 Å."}, "D": {"r2SCAN_energy_eV": 2.49, "is": "Be between the sites. Nearest to the guest are 1 N at 1.56 Å and 2 N at 1.78 to 1.80 Å."}, "E": {"r2SCAN_energy_eV": 3.25, "is": "Be 0.5 Å from a site of Si, with a displaced Si atom 2.5 Å from it. Nearest to the guest are 2 N at 1.57 to 1.62 Å and 1 O at 1.70 Å."}}, "hops": [{"hop": 1, "between": ["A", "C"], "largest_moves": "Be by 2.2 Å", "r2SCAN_energies_along_it_eV": [0.0, 0.31, 0.63, 0.94, 0.81, 0.51, 0.39]}, {"hop": 2, "between": ["B", "C"], "largest_moves": "Be by 2.2 Å", "r2SCAN_energies_along_it_eV": [0.2, 0.46, 0.96, 0.86, 0.56, 0.39], "is_the_highest": true}, {"hop": 3, "between": ["A", "B"], "largest_moves": "Be by 0.8 Å", "r2SCAN_energies_along_it_eV": [0.0, 0.16, 0.32, 0.26, 0.2]}], "a_sequence_of_hops_that_repeats": [1, 2, 3], "at_the_highest_saddle": "Nearest to the guest are 2 O at 1.69 to 1.86 Å and 1 N at 2.04 Å."}, "r2SCAN_as_relaxed_by_sites_in_the_supercell_eV": {"80": 0.92, "240": 0.96, "80, for the larger cell's form and saddle": 0.92}, "structures": {"about": "The cells are the host's r²SCAN ones. The atoms are those within 4.5 Å of the guest, in Å from it, as r²SCAN relaxed them. The saddle needn't lie beside the lowest form.", "space_group": "Cmc2_1 (36)", "conventional_cell_ang": [[8.884, 0.0, 0.0], [0.0, 5.501, 0.0], [0.0, 0.0, 4.856]], "supercell_ang": [[8.884, 11.003, 0.0], [8.884, -11.003, 0.0], [8.884, 0.0, -14.568]], "lowest_form": ["Be 0.00 0.00 0.00", "O 0.00 0.33 -1.61", "O 0.00 -1.60 0.47", "N 1.83 -0.02 0.04", "N -1.83 -0.02 0.04", "Si 1.67 0.06 -1.73", "Si -1.68 0.06 -1.73", "Si 1.66 -1.62 0.79", "Si -1.66 -1.62 0.79", "O 0.00 0.35 2.82", "Si 2.89 1.22 0.78", "Si -2.89 1.22 0.78", "N 1.96 -1.45 -2.44", "N -1.96 -1.45 -2.44", "N 1.96 -1.45 2.44", "N -1.97 -1.45 2.44", "Si 1.57 0.07 3.19", "Si -1.57 0.07 3.19", "O 0.00 3.54 0.50", "N 2.50 2.68 -0.01", "N -2.50 2.69 -0.01", "N 2.49 1.32 2.43", "N -2.49 1.32 2.43", "N 2.49 1.33 -2.45", "N -2.49 1.33 -2.45", "N 2.48 -2.85 -0.02", "N -2.48 -2.84 -0.02", "Si 1.56 3.93 0.75", "Si -1.56 3.93 0.75", "Si 2.88 -2.72 -1.70", "Si -2.89 -2.72 -1.70", "Si 2.88 2.85 -1.69", "Si -2.88 2.85 -1.69"], "highest_saddle": ["Be 0.00 0.00 0.00", "O -0.24 -0.73 1.50", "O -0.21 1.81 -0.35", "N 1.41 -1.13 -0.95", "N 2.22 0.12 1.34", "N -2.05 -1.25 -1.02", "Si 2.68 -0.04 -0.31", "Si 1.36 -1.16 2.10", "N 2.33 1.46 -1.07", "Si 1.36 2.63 -0.28", "Si -1.86 -1.17 2.07", "N -2.76 0.09 1.34", "Si 1.29 -2.84 -0.30", "O -0.28 -0.78 -3.04", "Si -1.82 2.59 -0.28", "Si -3.16 -0.08 -0.32", "Si 1.27 -1.12 -2.76", "O -0.26 -3.21 -0.56", "N -2.78 1.42 -1.08", "Si -1.83 -2.86 -0.32", "N 1.68 -2.67 1.37", "Si -1.84 -1.16 -2.77", "N 1.71 2.84 1.38", "N -2.18 -2.69 1.35", "Si 2.65 1.62 2.15", "N -2.18 2.80 1.37", "Si -3.15 1.60 2.13", "N 2.27 0.08 -3.47", "Si 2.66 1.60 -2.76", "O 4.19 -0.50 -0.58", "N 1.62 -1.28 3.77", "N -2.80 0.06 -3.49", "Si -3.15 1.58 -2.76", "N -2.11 -1.29 3.75"]}, "warnings_in_any_run_including_those_set_aside": {"cutoff_below_recommended": "The cutoff of 420 eV is below the recommended 500 eV.", "neb_end_point": "The first end point is at least 0.342 eV higher than another geometry on the same side of the energy maximum, so the barrier from this end point is underestimated."}, "run_times": ["a first look at one charge, with several r²SCAN relaxations side by side, in our DFT code (81 atoms): 96 s on 16 vCPUs (AMD EPYC).", "a stretch of the search, which is many r²SCAN relaxations and elastic bands, in our DFT code, 2 runs (81 to 241 atoms): 2,086 to 3,090 s each on 16 vCPUs (AMD EPYC).", "r²SCAN single point, in our DFT code, 2 runs (81 atoms): 13 to 17 s each on 16 vCPUs (AMD EPYC).", "r²SCAN single point, at the higher cutoff and on the finer mesh, in our DFT code, 4 runs (241 atoms): 30 to 54 s each on 16 vCPUs (AMD EPYC).", "relaxations in r²SCAN and then in HSE06, in our DFT code, 2 runs (81 atoms): 45 to 47 s each on 16 vCPUs (AMD EPYC).", "elastic bands in r²SCAN and then in HSE06, with their ends' relaxations, in our DFT code, 2 runs (81 atoms): 195 to 216 s each on 16 vCPUs (AMD EPYC).", "HSE06 single point, in our DFT code (81 atoms): 31 s on 16 vCPUs (AMD EPYC).", "r²SCAN single points that test a closed shell against spin-polarised states, in our DFT code, 3 runs (81 to 241 atoms): 48 to 68 s each on 16 vCPUs (AMD EPYC, Intel Xeon)."]}